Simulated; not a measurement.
{"formula": "Rb3NaPa2Te6", "space_group": "C2/m", "property": "Bader charges", "method": {"name": "r²SCAN+rVV10, with Bader's analysis of the density", "program": "our DFT code", "known_error": "In our tests on over 100 crystals, our DFT code's and VASP's mean charges of an element differed by 0.01 e in the median, and by about 0.3 e at most, in perchlorates, where our DFT code's match a calculation with all the electrons."}, "notes": ["A Bader charge is not an oxidation state: in a salt it's usually smaller, and in an alloy it also counts how the atoms share the space.", "Our own script averages the atoms' charges, and gives any maximum of the density on a bond between two like atoms of a non-metal or metalloid to those atoms.", "The values leave out spin–orbit coupling.", "The remaining notes are on the crystal's structure and ground state.", "Few compounds of Pa have been made, so a missing competing phase is likelier than usual.", "A partly filled 5f shell has several states in r²SCAN, and a calculation can end in one that is up to 0.1 eV per atom above the lowest, with another gap and another ranking of the magnetic orders.", "With moments on an open 5f shell, the gap in r²SCAN+rVV10 was typically one to two thirds of HSE06's in our tests, both without spin–orbit coupling, which may narrow them.", "With spin–orbit coupling a gap in r²SCAN+rVV10 is usually too narrow, so it needn't be nearer the real one than the gap without.", "r²SCAN+rVV10 can choose the wrong magnetic order, or give one to a crystal that really has none."], "caution": "The crystal's structure or ground state is in some doubt; see the notes after the results.", "structure": {"cell": {"a": 7.978, "b": 13.813, "c": 8.782, "beta": 107.51}, "sites": [["Rb", "2a", 0, 0, 0], ["Rb", "4g", 0, 0.3415, 0], ["Na", "2d", 0, 0.5, 0.5], ["Pa", "4h", 0, 0.1676, 0.5], ["Te", "4i", 0.2173, 0, 0.7013], ["Te", "8j", 0.2445, 0.3243, 0.706]], "relaxed_in": "r²SCAN+rVV10", "starting_structure": "a calculated one from the Alexandria database"}, "values": {"mean_charges_e": {"Rb": 0.78, "Na": 0.86, "Pa": 1.94, "Te": -1.18}, "mean_basin_volumes_Å3": {"Rb": 30.1, "Na": 10.5, "Pa": 23.8, "Te": 52.2}}, "ground_state": {"method": "r²SCAN+rVV10", "program": "our DFT code", "energy_above_hull_meV_per_atom": 0, "magnetic_order": "antiferromagnetic"}, "notes_on_the_results": {"notes": ["The remaining notes are on the crystal's structure and ground state.", "The ground state's moments on protactinium are the spins alone, without the orbital moments that spin–orbit coupling brings. The real moments on protactinium, and their order, may be quite different, or they may vanish."]}, "run_times": {"this_property": ["Our DFT code, r²SCAN+rVV10 single point with Bader charges (12 atoms, 100 k-points, spin-polarised): 94 s on 16 vCPUs (Intel Xeon)."]}}